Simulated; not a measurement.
{"formula": "Tl2Mn2AsS6", "space_group": "C2/m", "property": "relaxed structure and formation energy", "method": {"name": "r²SCAN", "program": "our DFT code", "known_error": "On magnetic metals in our tests, it missed measured formation enthalpies by 0.08 eV per atom and volumes by 2% on average. Its competing phases and elements may have used any of our builds. Put on one zero, their energies agreed within 0.13 meV per atom in nine of ten, but about one magnetic run in fifty ended in another state."}, "notes": ["A learned potential took the relaxation's first steps, and DFT finished it. No distortion of lower symmetry was looked for, except any that an order of spins or orbitals brings, so the crystal may be unstable against one.", "The values with spin–orbit coupling rest on a further run, with no atom moved and the spins started along c. All the others leave it out. In our tests on six compounds, our DFT code and VASP differed by 0.01 eV per atom on average in the coupling's effect on the formation energy.", "The hull is built from a list of measured and predicted phases of these elements, in the same method. Most of those were relaxed by a learned potential and then loosely by DFT, which in a few left the potential's cell as it was.", "In our tests the cohesive energies of 22 transition metals missed by 0.4 eV per atom on average, and a compound carries its elements' errors in proportion.", "Without spin–orbit coupling, which lowers free atoms of Tl, Pb, Bi and Po, the cohesive energy is too high.", "The states at the Fermi level are averaged over about 0.1 eV.", "A label such as S1 counts that element's sites, in the structure's order.", "Our list of phases has no other structure of this formula, so none was compared.", "Without a U, r²SCAN can turn an insulating sulfide or selenide with moments into a metal, as r²SCAN did GaV₄S₈ in our tests, though most such metals had no gap in HSE06 either.", "r²SCAN can give a metal moments that are too large, or that the real one lacks, and can choose the wrong order."], "structure": {"cell": {"a": 6.167, "b": 10.681, "c": 7.708, "beta": 104.77}, "sites": [["Tl", "4g", 0, 0.1637, 0], ["Mn", "4h", 0, 0.3323, 0.5], ["As", "2c", 0, 0, 0.5], ["S", "4i", 0.289, 0, 0.3197], ["S", "8j", 0.2308, 0.1711, 0.6802]], "relaxed_in": "r²SCAN", "before_relaxation": {"source": "a calculated one from the Alexandria database", "space_group": "C2/m", "cell": {"a": 6.187, "b": 10.686, "c": 7.75, "beta": 104.46}, "sites": [["Tl", "4g", 0, 0.1622, 0], ["Mn", "4h", 0, 0.3323, 0.5], ["As", "2c", 0, 0, 0.5], ["S", "4i", 0.2971, 0, 0.3231], ["S", "8j", 0.23, 0.1745, 0.6785]]}}, "values": {"formation_energy_eV_per_atom": -0.552, "energy_above_hull_meV_per_atom": 66, "cohesive_energy_eV_per_atom": 3.39, "band_gap_eV": 0.0, "states_at_fermi_level_per_eV_per_atom": 0.41, "unenhanced_sommerfeld_coefficient_mJ_per_K2_per_mol_of_atoms": 0.96, "density_g_per_cm3": 5.32, "volume_Å3_per_atom": 22.32, "magnetic_order": "ferromagnetic", "kind_of_order_is_decided_in_this_method": true, "net_moment_μB_per_formula_unit": 7.0, "formation_energy_with_spin_orbit_eV_per_atom": -0.527, "band_gap_with_spin_orbit_eV": 0.0, "states_at_fermi_level_with_spin_orbit_per_eV_per_atom": 0.4, "dimensions_of_bonding": 3, "is_polar": false, "nearest_neighbours_Å": {"Mn–S": 2.42, "As–S": 2.51, "Tl–S": 3.14}, "neighbours": {"Tl": "6 S (2 at 3.14, 2 at 3.15 and 2 at 3.17 Å) and 3 Tl (1 at 3.50 and 2 at 3.59 Å)", "Mn": "6 S (2 at 2.42 and 4 at 2.43 Å) [MnS₆ octahedron, angles 85 to 93°]", "As": "6 S (4 at 2.51 and 2 at 2.52 Å) [AsS₆ octahedron, angles 86 to 94°]", "S1": "2 Mn at 2.43 Å, 1 As at 2.52 Å and 2 Tl at 3.17 Å", "S2": "2 Mn at 2.42 and 2.43 Å, 1 As at 2.51 Å and 2 Tl at 3.14 and 3.15 Å"}, "shortest_distances_of_other_pairs_Å": {"Mn–Mn": 3.55}, "lowest_mixture_of_other_formulas": [{"formula": "Tl3AsS4", "space_group": "Pnma", "share_of_atoms": 0.364, "formation_energy_eV_per_atom": -0.387, "structure_is_from": "the Materials Project"}, {"formula": "MnS2", "space_group": "P-3m1", "share_of_atoms": 0.273, "formation_energy_eV_per_atom": -0.782, "structure_is_by_analogy": true}, {"formula": "MnS", "space_group": "F-43m", "share_of_atoms": 0.182, "formation_energy_eV_per_atom": -1.12, "structure_is_from": "the Materials Project"}, {"formula": "TlAsS2", "space_group": "P2_1/c", "share_of_atoms": 0.182, "formation_energy_eV_per_atom": -0.332, "structure_is_from": "the Materials Project"}], "energy_above_that_mixture_meV_per_atom": 66}, "notes_on_the_results": {"notes": ["Through its 6 S, Tl shares edges with 3 Tl, 4 Mn and 2 As, and corners with 4 Mn and 2 As. Through its 6 S, Mn shares edges with 4 Tl, 3 Mn and 3 As, and corners with 4 Tl. Through its 6 S, As shares edges with 4 Tl and 6 Mn, and corners with 4 Tl.", "The formation energy is relative to hcp Tl, antiferromagnetic δ-Mn (lower in r²SCAN than its usual form), black As (not its usual form) and orthorhombic S₈.", "The MnS in the mixture lies 45 meV per atom below its usual form, which is in space group Fm-3m (COD 9008675)."]}, "run_times": {"relaxation_and_ground_state": ["The learned potential PET-OMat, first guess at the structure, which DFT may not use (11 atoms): 7 s on 4 vCPUs (Intel Xeon).", "Our DFT code, r²SCAN single point, 2 runs (spin-polarised): 19 s (11 atoms, 45 k-points) and 30 s (22 atoms, 20 k-points) on 4 vCPUs (Intel Xeon).", "Our DFT code, r²SCAN single point, 14 runs (spin-polarised, light settings): from 6 s (11 atoms, 144 k-points) to 30 s (44 atoms, 36 k-points) on 16 vCPUs, summing to 3.2 min.", "Our DFT code, r²SCAN relaxation, 11 runs (spin-polarised): from 30 s (22 atoms, 192 k-points, 2 steps) to 3.0 min (44 atoms, 40 k-points, 9 steps) on 16 vCPUs, summing to 11 min.", "Our DFT code, r²SCAN single point with band energies, 3 runs (11 atoms, 384 k-points, spin-polarised): from 18 s (bands at 272 k-points) to 31 s (bands at 80 k-points) on 16 vCPUs, summing to 77 s.", "Our DFT code, r²SCAN single point with density of states (11 atoms, 100 k-points, 800-point k-mesh for the density of states, spin-polarised): 32 s on 16 vCPUs (Intel Xeon).", "Our DFT code, r²SCAN+SOC single point with density of states (11 atoms, 100 k-points, 800-point k-mesh for the density of states): 96 s on 16 vCPUs (Intel Xeon).", "Together these used 4.9 vCPU-hours."]}}